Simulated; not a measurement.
{"formula": "Sr2BiInO6", "space_group": "P2_1/c", "property": "electric field gradients and quadrupole couplings", "method": {"name": "r²SCAN", "program": "dft", "known_error": "In our tests on 74 crystals, 83 quadrupole couplings of various elements lay typically 10% from the measured ones, and within 25% four times in five, though small ones can be far off."}, "notes": ["The gradients are for atoms at rest. Vzz is the tensor's principal value of largest size. A coupling is the size of eQVzz/h, for the isotope's tabulated quadrupole moment Q (Stone, IAEA, INDC(NDS)-0833, 2021, and for Bi arXiv:2503.19488). A site's number counts its element's sites in the structure's order. The gradients are calculated with harder PAW data than usual, which can change the gradients at elements other than Bi by about a tenth.", "Spin–orbit coupling is left out, which can move the gradients at and beside Bi and In. In our tests it moved some heavy elements' by next to nothing, and Bi's in Bi₂Se₃ by over half.", "The remaining notes are on the crystal's structure and ground state.", "The gap of an oxide of Zn, Cd, In or tetravalent Sn in r²SCAN is often half the real one."], "caution": "Some of these results are doubtful; see the notes after them.", "structure": {"cell": {"a": 5.822, "b": 5.909, "c": 10.103, "beta": 125.15}, "sites": [["Sr", "4e", 0.2604, 0.0422, 0.7506], ["Bi", "2a", 0, 0, 0], ["In", "2d", 0.5, 0, 0.5], ["O", "4e", 0.1608, 0.0275, 0.2467], ["O", "4e", 0.249, 0.7119, 0.0464], ["O", "4e", 0.334, 0.2047, 0.0443]], "relaxed_in": "r²SCAN", "starting_structure": "a calculated one from the Alexandria database"}, "values": {"sites": {"Sr": {"Vzz_1e21_V_per_m2": -5.16, "asymmetry": 0.3, "isotope": "87Sr", "quadrupole_coupling_size_MHz": 38.1, "highest_NQR_line_MHz": 6.3}, "Bi": {"Vzz_1e21_V_per_m2": 3.09, "asymmetry": 0.73, "Vzz_axis": "at 49° to its shortest bond (to O)", "isotope": "209Bi", "quadrupole_coupling_size_MHz": 31.6, "highest_NQR_line_MHz": 5.03}, "In": {"Vzz_1e21_V_per_m2": -1.32, "asymmetry": 0.85, "isotope": "115In", "quadrupole_coupling_size_MHz": 24.7, "highest_NQR_line_MHz": 3.86}, "O1": {"Vzz_1e21_V_per_m2": 11.1, "asymmetry": 0.14, "isotope": "17O", "quadrupole_coupling_size_MHz": 6.9, "highest_NQR_line_MHz": 2.06}, "O2": {"Vzz_1e21_V_per_m2": 11.1, "asymmetry": 0.03, "isotope": "17O", "quadrupole_coupling_size_MHz": 6.89, "highest_NQR_line_MHz": 2.07}, "O3": {"Vzz_1e21_V_per_m2": 11.1, "asymmetry": 0.03, "isotope": "17O", "quadrupole_coupling_size_MHz": 6.86, "highest_NQR_line_MHz": 2.06}}}, "ground_state": {"method": "r²SCAN", "program": "dft", "energy_above_hull_meV_per_atom": 0, "magnetic_order": "none"}, "notes_on_the_results": {"notes": ["By Löwdin's projections, Bi's p orbital along the axis of Vzz holds 0.56 electrons, and the two across it 0.57 each on average. These counts move charge from anions to cations, so they compare only between sites with like neighbours, and to about 0.03 electron. In our tests an imbalance of under 0.2 electron followed the gradient poorly.", "Where the asymmetry is near 1, Vzz's sign and axis say little.", "The remaining notes are on the crystal's structure and ground state.", "Learned potentials relaxed some other structures of this formula and put them higher, and DFT didn't calculate them, so one may still be lower."]}, "run_times": {"this_property": ["r²SCAN single point with electric field gradients (20 atoms, 150 k-points, 800 eV cutoff): 26 s on 16 vCPUs (AMD EPYC).", "r²SCAN single point (20 atoms, 150 k-points): 14 s on 16 vCPUs (AMD EPYC).", "Together these used 11 vCPU-minutes."]}}